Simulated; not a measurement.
{"material": "amorphous SiO₂/largely crystalline HfO₂ with an oxide layer of 75% Ce and 25% Ac", "family": "dipole layers between amorphous silica and largely crystalline hafnia", "design": {"dopant": "Ac", "codopant": "Ce", "share": 75}, "added_cations_1e14_per_cm2": {"Ac": 1.81, "Ce": 5.44}, "method": "Learned potentials made this structure. NEP89 quenched the two films, and PET-MAD relaxed them, and then, with every mass set to 25 u, melted the middle of the stack at 5000 K, held it at 3200 K for 4.5 ps, cooled it to 1400 K in 9 ps and then to 100 K, and relaxed it. r²SCAN at 500 eV (PAW, Γ point, dipole correction) then relaxed it for up to 12 steps, towards 0.12 eV/Å. Atoms tagged 0 stayed where the potentials put them, and those tagged 2 moved as one body. The undoped stacks' and crystalline oxides' values were calculated beforehand in the DFT code, with the same PAW files. A threshold shift is the vacuum step of a blank, which is the same stack with a layer of HfO₂, less this stack's.", "check_against_measurements": "This method missed its check: for six elements, differences between mean shifts were 0.32 V off, where 0.25 was allowed and predicting no change gives 0.44. That supports a large change's direction, and not its size. The other quantities are unchecked. No measured shift was compared for Ac. No measured shift was compared for Ce.", "limits": "There is no silicon channel, gate metal or fixed charge, and the layer was put at the interface by hand. The potentials have no explicit long-range electrostatics. PET-MAD's energies favour large dipoles more than r²SCAN's do, so it probably exaggerates differences between layers. The slab's free faces can set its gap. The melt's height is fixed by an assumed volume for each oxide, which the added thickness mostly repeats.", "note": "This is one small glass. Its step scatters from glass to glass by 0.6 to 1.2 V, depending on the layer, so only the mean of many is a prediction. A state's shares are as the DFT code divides it among the atoms, and another division would give other shares.", "zero_of_the_shifts": "The blank only adds HfO₂ to HfO₂, which should shift nothing, yet its vacuum step lies 0.26 ± 0.05 V from that of the stack with no layer, for an unknown cause. So the zero of these shifts is unsure by about that much, and those from the blank were mostly more negative than the measured ones.", "threshold_shift_of_all_cells_V": {"mean": -0.595, "standard_error": 0.069, "cells": 121, "mean_from_the_stack_with_no_layer": -0.328}, "r2SCAN": {"vacuum_step_hafnia_less_silica_eV": -0.797, "slab_gap_eV": 1.171, "highest_filled_state_shares": {"O": 0.95, "Si": 0.0, "Hf": 0.05, "Ac": 0.0, "Ce": 0.0}, "lowest_empty_state_shares": {"O": 0.03, "Si": 0.0, "Hf": 0.0, "Ac": 0.0, "Ce": 0.97}, "threshold_shift_V": -0.773, "largest_force_left_eV_per_angstrom": 0.053, "dopants": {"Ac": {"effective_coordination_number": 6.14, "oxygen_bond_angstrom": 2.548, "share_of_its_oxygens_on_Si": 0.57, "share_of_its_oxygens_on_Hf": 0.36}, "Ce": {"effective_coordination_number": 5.21, "oxygen_bond_angstrom": 2.253, "share_of_its_oxygens_on_Si": 0.41, "share_of_its_oxygens_on_Hf": 0.59}}, "Si_O_Si_bridges": 40, "oxygens_on_one_Si": 16, "O_O_bonds": 0}, "structure_from_the_learned_potentials": {"cell_angstrom": [10.5, 10.5, 29.0], "elements": "O Si Si O O Si Si O O Si O O O O O O Si Si O O O O O Si O O O O O Si O O Si Si Si O O O O O Si O Si O O Si O Si O O O O O O Si Si Si O Si O Si O O O O O Si Si Si O O O O O O O Hf O O Hf Hf O Hf O Hf O O Hf O O O Hf O O Hf O Hf O O Hf O O O O Hf O O O Hf Hf O O O Hf O Hf O Hf O O O Hf O Hf O Hf O O O Hf O O Hf O O Hf O Hf O O O Hf O O O Ac Ac O O O O O O O Ce Ce O O Ce O Ce Ce O O O O Ce", "tags": "01110110100100100000110011110000010110001101001101000110001101001101100012212112121121211212222111121122221221122221211121122112121112212211212211111111111111111111111", "positions_angstrom": [[3.617, 1.126, 7.14], [2.484, 0.754, 15.396], [10.139, 2.832, 10.821], [7.709, 0.69, 9.758], [2.63, 7.328, 5.314], [7.094, 6.009, 11.502], [4.177, 2.379, 10.788], [6.095, 4.151, 5.551], [7.38, 7.357, 12.362], [1.507, 3.139, 5.936], [9.418, 0.23, 5.768], [4.596, 1.04, 11.741], [2.141, 4.634, 5.697], [0.182, 6.115, 5.76], [5.64, 2.761, 10.015], [10.441, 2.784, 5.604], [6.279, 2.517, 5.741], [1.749, 6.162, 6.09], [7.219, 9.412, 6.619], [8.988, 1.961, 7.69], [4.63, 9.452, 13.524], [1.938, 6.553, 17.193], [2.459, 2.173, 5.04], [8.832, 9.543, 6.72], [3.002, 5.116, 14.195], [4.347, 8.322, 10.87], [8.264, 5.579, 10.504], [2.211, 7.249, 12.168], [9.32, 8.074, 6.324], [2.61, 7.685, 8.409], [4.846, 8.746, 6.08], [6.202, 2.205, 7.34], [6.778, 5.261, 6.541], [0.627, 6.644, 12.343], [9.443, 6.507, 6.696], [10.209, 1.491, 9.882], [8.667, 2.935, 11.514], [1.699, 2.822, 7.531], [9.465, 6.393, 8.327], [7.808, 2.2, 5.289], [2.731, 8.465, 11.188], [5.829, 6.308, 10.51], [3.26, 8.761, 5.857], [2.008, 8.341, 9.754], [5.09, 1.649, 5.024], [9.194, 1.832, 6.066], [3.096, 1.753, 9.708], [3.747, 0.07, 12.815], [9.324, 9.931, 8.219], [10.374, 4.213, 9.91], [3.969, 6.852, 8.723], [2.619, 8.9, 7.335], [6.53, 4.688, 8.041], [2.541, 9.881, 11.933], [6.016, 2.183, 16.192], [3.077, 2.262, 8.167], [6.088, 8.315, 6.987], [6.265, 6.781, 6.496], [9.716, 5.713, 9.821], [3.113, 1.132, 13.895], [3.602, 1.123, 5.51], [3.576, 3.467, 11.771], [8.343, 5.433, 6.196], [1.749, 6.509, 7.697], [10.451, 7.55, 13.513], [0.453, 5.12, 12.831], [5.746, 3.326, 8.418], [9.037, 0.885, 8.917], [5.114, 7.472, 9.685], [5.972, 8.356, 8.619], [3.092, 10.142, 5.007], [4.138, 3.494, 8.268], [9.809, 3.24, 19.647], [0.36, 8.016, 21.97], [0.409, 9.767, 23.924], [1.389, 10.093, 15.056], [1.774, 9.765, 22.45], [3.65, 7.853, 15.759], [7.758, 6.518, 17.911], [7.023, 2.758, 22.468], [0.312, 7.937, 19.794], [5.612, 1.013, 21.98], [0.15, 1.242, 19.9], [6.493, 1.418, 17.583], [9.615, 4.51, 23.56], [7.165, 9.229, 17.573], [8.467, 9.763, 23.99], [0.952, 4.587, 19.747], [10.206, 3.184, 14.897], [8.135, 4.508, 22.181], [8.252, 1.782, 13.77], [7.023, 6.26, 22.468], [3.21, 9.763, 23.984], [8.469, 6.263, 23.99], [1.774, 2.764, 22.447], [5.311, 5.735, 16.02], [6.896, 7.885, 19.227], [9.414, 0.991, 16.523], [8.295, 5.89, 14.843], [7.026, 9.76, 22.464], [9.876, 5.915, 19.575], [6.65, 9.763, 20.245], [5.653, 2.759, 23.94], [5.608, 4.508, 21.982], [1.773, 6.265, 22.45], [2.889, 8.016, 22.166], [8.805, 0.713, 19.161], [8.138, 8.01, 22.176], [9.613, 8.012, 23.56], [10.404, 2.822, 16.898], [1.324, 3.967, 17.845], [5.609, 8.004, 21.981], [8.468, 2.758, 23.993], [9.615, 1.012, 23.559], [5.654, 6.257, 23.94], [7.231, 5.237, 16.482], [0.358, 4.514, 21.968], [6.724, 1.123, 19.515], [4.752, 2.279, 19.519], [8.593, 9.739, 13.176], [0.41, 2.765, 23.925], [5.324, 4.178, 19.864], [7.14, 2.966, 20.338], [4.356, 4.513, 23.562], [5.653, 9.761, 23.931], [3.964, 6.377, 17.361], [1.699, 6.406, 20.32], [2.892, 1.013, 22.164], [0.976, 1.363, 18.121], [4.357, 8.012, 23.562], [6.897, 6.031, 20.306], [1.043, 9.818, 20.272], [9.093, 9.71, 17.639], [2.888, 4.517, 22.166], [0.409, 6.263, 23.926], [8.406, 7.883, 14.087], [0.363, 1.018, 21.968], [4.358, 1.012, 23.56], [3.766, 4.834, 18.8], [1.74, 2.724, 20.316], [8.14, 1.011, 22.173], [8.331, 4.669, 19.267], [3.211, 2.764, 23.976], [3.211, 6.266, 23.981], [8.912, 4.136, 17.34], [4.783, 6.713, 13.778], [7.143, 0.784, 11.914], [6.568, 8.121, 14.952], [4.541, 2.808, 16.548], [8.92, 8.491, 19.408], [3.47, 0.264, 16.574], [6.704, 4.89, 12.601], [0.42, 8.698, 17.834], [6.951, 3.369, 15.561], [5.408, 9.508, 16.096], [1.278, 7.961, 15.93], [9.367, 8.927, 15.662], [0.039, 6.732, 10.809], [8.619, 3.909, 13.606], [5.941, 0.899, 15.174], [3.073, 2.419, 18.018], [2.023, 3.58, 13.461], [0.679, 2.557, 12.051], [5.04, 7.702, 18.314], [1.799, 2.174, 15.784], [6.465, 4.339, 18.278], [9.769, 0.491, 14.456]]}, "structure_after_r2SCAN": {"cell_angstrom": [10.5, 10.5, 29.0], "elements": "O Si Si O O Si Si O O Si O O O O O O Si Si O O O O O Si O O O O O Si O O Si Si Si O O O O O Si O Si O O Si O Si O O O O O O Si Si Si O Si O Si O O O O O Si Si Si O O O O O O O Hf O O Hf Hf O Hf O Hf O O Hf O O O Hf O O Hf O Hf O O Hf O O O O Hf O O O Hf Hf O O O Hf O Hf O Hf O O O Hf O Hf O Hf O O O Hf O O Hf O O Hf O Hf O O O Hf O O O Ac Ac O O O O O O O Ce Ce O O Ce O Ce Ce O O O O Ce", "tags": "01110110100100100000110011110000010110001101001101000110001101001101100012212112121121211212222111121122221221122221211121122112121112212211212211111111111111111111111", "positions_angstrom": [[3.617, 1.126, 7.14], [2.773, 0.975, 15.246], [10.217, 2.852, 10.77], [7.723, 0.742, 9.764], [2.63, 7.328, 5.314], [7.223, 6.146, 11.447], [4.212, 2.438, 10.729], [6.095, 4.151, 5.551], [7.508, 7.56, 12.188], [1.507, 3.139, 5.936], [9.418, 0.23, 5.768], [4.686, 1.088, 11.587], [2.141, 4.634, 5.697], [0.182, 6.115, 5.76], [5.682, 2.822, 10.004], [10.441, 2.784, 5.604], [6.279, 2.517, 5.741], [1.749, 6.162, 6.09], [7.219, 9.412, 6.619], [8.988, 1.961, 7.69], [4.879, 9.636, 13.418], [2.226, 6.928, 17.189], [2.459, 2.173, 5.04], [8.832, 9.543, 6.72], [3.044, 5.46, 14.142], [4.45, 8.334, 10.858], [8.453, 5.623, 10.585], [2.377, 7.274, 12.055], [9.32, 8.074, 6.324], [2.61, 7.685, 8.409], [4.846, 8.746, 6.08], [6.202, 2.205, 7.34], [6.778, 5.261, 6.541], [0.783, 6.757, 12.161], [9.443, 6.507, 6.696], [10.26, 1.494, 9.861], [8.723, 3.064, 11.385], [1.699, 2.822, 7.531], [9.465, 6.393, 8.327], [7.808, 2.2, 5.289], [2.847, 8.536, 11.133], [5.94, 6.317, 10.447], [3.26, 8.761, 5.857], [2.088, 8.455, 9.727], [5.09, 1.649, 5.024], [9.194, 1.832, 6.066], [3.093, 1.782, 9.71], [3.91, 0.17, 12.703], [9.324, 9.931, 8.219], [10.512, 4.227, 9.858], [3.969, 6.852, 8.723], [2.619, 8.9, 7.335], [6.53, 4.688, 8.041], [2.664, 9.917, 11.941], [6.335, 2.527, 15.821], [3.077, 2.262, 8.167], [6.088, 8.315, 6.987], [6.265, 6.781, 6.496], [9.842, 5.723, 9.776], [3.33, 1.297, 13.721], [3.602, 1.123, 5.51], [3.636, 3.541, 11.71], [8.343, 5.433, 6.196], [1.749, 6.509, 7.697], [10.642, 7.771, 13.239], [0.554, 5.252, 12.661], [5.746, 3.326, 8.418], [9.05, 0.888, 8.922], [5.149, 7.453, 9.658], [5.972, 8.356, 8.619], [3.092, 10.142, 5.007], [4.138, 3.494, 8.268], [10.329, 3.678, 19.158], [0.909, 8.489, 21.571], [0.957, 10.24, 23.526], [1.733, 10.263, 14.95], [2.323, 10.238, 22.051], [3.86, 8.147, 15.591], [8.181, 6.961, 17.538], [7.572, 3.231, 22.07], [0.798, 8.382, 19.42], [6.161, 1.486, 21.581], [0.576, 1.671, 19.556], [6.831, 1.77, 17.202], [10.164, 4.982, 23.162], [7.545, 9.644, 17.224], [9.016, 10.236, 23.591], [1.502, 5.077, 19.292], [10.574, 3.63, 14.719], [8.683, 4.981, 21.783], [8.647, 2.023, 13.718], [7.572, 6.732, 22.069], [3.759, 10.236, 23.586], [9.018, 6.736, 23.591], [2.323, 3.237, 22.049], [5.569, 6.075, 15.832], [7.346, 8.323, 18.91], [9.888, 1.298, 16.135], [8.632, 6.189, 14.54], [7.575, 10.233, 22.065], [10.386, 6.347, 19.16], [7.146, 10.224, 19.868], [6.202, 3.232, 23.542], [6.156, 4.981, 21.583], [2.322, 6.738, 22.051], [3.438, 8.488, 21.767], [9.243, 1.184, 18.752], [8.686, 8.483, 21.778], [10.162, 8.484, 23.161], [10.734, 3.168, 16.678], [1.787, 4.305, 17.402], [6.158, 8.477, 21.583], [9.017, 3.231, 23.595], [10.164, 1.485, 23.16], [6.203, 6.73, 23.542], [7.536, 5.658, 16.194], [0.906, 4.987, 21.57], [7.164, 1.576, 19.15], [5.216, 2.701, 19.182], [8.857, 10.012, 12.929], [0.959, 3.237, 23.527], [5.748, 4.587, 19.543], [7.639, 3.423, 19.943], [4.905, 4.985, 23.164], [6.201, 10.234, 23.532], [4.287, 6.798, 17.178], [2.212, 6.886, 19.945], [3.44, 1.486, 21.765], [1.427, 1.713, 17.812], [4.905, 8.484, 23.164], [7.423, 6.497, 19.941], [1.524, 10.266, 19.874], [9.493, 10.098, 17.263], [3.436, 4.99, 21.767], [0.958, 6.736, 23.528], [8.65, 8.179, 13.82], [0.911, 1.491, 21.569], [4.906, 1.484, 23.162], [4.107, 5.196, 18.553], [2.23, 3.19, 19.909], [8.689, 1.484, 21.775], [8.81, 5.123, 18.902], [3.76, 3.237, 23.578], [3.76, 6.739, 23.583], [9.242, 4.544, 16.984], [4.965, 6.928, 13.598], [7.213, 1.079, 11.948], [6.854, 8.376, 14.793], [4.86, 3.168, 16.154], [9.379, 8.916, 19.045], [3.846, 0.606, 16.386], [6.829, 5.098, 12.607], [0.837, 9.134, 17.454], [7.283, 3.734, 15.26], [5.753, 9.833, 15.851], [1.539, 8.129, 15.689], [9.698, 9.2, 15.355], [0.231, 6.798, 10.624], [8.892, 4.177, 13.428], [6.216, 1.252, 14.79], [3.472, 2.783, 17.718], [2.172, 3.811, 13.427], [0.664, 2.579, 12.091], [5.453, 8.119, 18.025], [2.077, 2.413, 15.502], [6.847, 4.805, 17.969], [10.212, 0.762, 14.044]]}, "run_times": ["melt and quench of 2 cells with the learned potential PET-MAD, 64 runs (167 atoms): 2,176 to 5,663 s each on 4 vCPUs (AMD EPYC, Intel Xeon).", "r²SCAN relaxation, 126 runs (167 atoms): 623 to 8,731 s each on 16 vCPUs (AMD EPYC, Intel Xeon).", "HSE06 single point, 4 runs (167 atoms): 1,169 to 1,828 s each on 16 vCPUs (AMD EPYC, Intel Xeon).", "r²SCAN relaxation, with no result as it passed its time limit: 21,604 s on 16 vCPUs (Intel Xeon)."]}